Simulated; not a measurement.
{"formula": "Sr3Zn3In2", "space_group": "Cmcm", "property": "plasma frequency and Fermi velocity", "method": {"name": "r²SCAN", "program": "The DFT code and BoltzTraP2 26.3.1", "known_error": "In our tests on 28 metals, its plasma frequencies missed the measured ones by 13% in the median and were mostly too high, most of all in the magnets Fe and FeSn, at 1.7 and 2.6 times the measured."}, "notes": ["BoltzTraP2 interpolated the bands from 592 irreducible k-points. The sums over the Fermi surface are at 300 K, without spin–orbit coupling. The plasma frequency is Drude's, unscreened. All electrons are taken to have one mean free path λ, which isn't calculated. Correlations that make electrons heavier are left out."], "structure": {"cell": {"a": 4.647, "b": 12.007, "c": 15.997}, "sites": [["Sr", "4c", 0, 0.1385, 0.25], ["Sr", "8f", 0, 0.422, 0.1106], ["Zn", "4c", 0, 0.8447, 0.25], ["Zn", "8f", 0, 0.1045, 0.0324], ["In", "8f", 0, 0.2874, 0.5853]], "relaxed_in": "r²SCAN", "starting_structure": "a calculated one from the Alexandria database"}, "values": {"plasma_frequency_eV": 3.05, "rms_fermi_velocity_1e5_m_per_s": 4.27, "resistivity_times_mean_free_path_1e-16_ohm_m2": 24.6, "lowest_plasma_frequency_eV": 2.26, "highest_plasma_frequency_eV": 4.04, "resistivity_times_mean_free_path_along_best_axis_1e-16_ohm_m2": 13.5, "resistivity_times_mean_free_path_along_worst_axis_1e-16_ohm_m2": 41.9}, "ground_state": {"method": "r²SCAN", "program": "dft", "energy_above_hull_meV_per_atom": 40, "magnetic_order": "none"}, "notes_on_the_results": {"notes": ["The plasma frequency is 4.04 eV along a, 2.53 along c and 2.26 along b, with a root mean square of 3.05. On their own k-mesh, these sums have 0.54 states per eV and atom at the Fermi level.", "The resistivity times λ is 13.5 × 10⁻¹⁶ Ω m² along a, 41.4 along c and 41.9 along b, with a harmonic mean of 24.6."]}, "run_times": {"this_property": ["r²SCAN single point with band energies, 7 runs (16 atoms, 120 k-points): from 31 s (bands at 42 k-points) to 68 s (bands at 592 k-points) on 16 vCPUs (Intel Xeon), summing to 5.4 min.", "BoltzTraP2, band interpolation and Boltzmann transport, 4 runs (16 atoms, 10 bands): from 3 s (42 irreducible k-points) to 7 s (592 irreducible k-points) on 4 vCPUs (AMD EPYC), summing to 17 s.", "Together these used 87 vCPU-minutes."]}}